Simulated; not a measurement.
{"formula": "CuMg6CoO8", "space_group": "P4/mmm", "property": "magnetocrystalline anisotropy and orbital moments", "method": {"name": "r²SCAN with spin–orbit coupling, by second variation with a local stand-in for r²SCAN's exchange–correlation kernel in the spins' response", "program": "dft", "known_error": "On 20 ferromagnetic metals in our tests, given their measured structures and orders, it had the measured easy direction for 15 and the anisotropy constant within a factor of two for 10, but another order can reverse its sign."}, "notes": ["These values belong to the calculated collinear order, which may well not be the real one, and another order would have others.", "The finest k-mesh has 2,400 points, with 91 empty bands and a smearing of 0.1 eV.", "In the calculated order, spins are opposed in all of the Co–Cu pairs at 4.19 Å and in none of the Co–Co pairs at 4.22 Å. The real crystal's pattern can be another.", "An element's sites are numbered as they come in the structure.", "The remaining notes are on the crystal's structure and ground state.", "r²SCAN binds monovalent Cu in oxides too weakly against divalent Cu and the metal, by about 0.1 eV for each Cu atom in our test against measurement. So it makes Cu₂O unstable against CuO and Cu, though the real one is stable.", "r²SCAN+U can choose the wrong magnetic order, or give one to a crystal that really has none."], "caution": "The crystal's structure or ground state is in some doubt; see the notes after the results.", "structure": {"cell": {"a": 4.221, "c": 8.386}, "sites": [["Cu", "1a", 0, 0, 0], ["Mg", "1c", 0.5, 0.5, 0], ["Mg", "1d", 0.5, 0.5, 0.5], ["Mg", "4i", 0, 0.5, 0.2481], ["Co", "1b", 0, 0, 0.5], ["O", "2e", 0, 0.5, 0.5], ["O", "2f", 0, 0.5, 0], ["O", "2g", 0, 0, 0.2495], ["O", "2h", 0.5, 0.5, 0.2501]], "relaxed_in": "r²SCAN+U (U = 2.3 eV on Co)", "starting_structure": "a calculated one from the Materials Project"}, "values": {"anisotropy_constant_MJ_per_m3": null}, "ground_state": {"method": "r²SCAN+U", "program": "dft", "energy_above_hull_meV_per_atom": 21, "magnetic_order": "ferrimagnetic"}, "notes_on_the_results": {"notes": ["None of the figures below is given as a value, since it is an oxide or a halide that comes out as a metal, which is often false and then spoils the anisotropy.", "Spin–orbit coupling is added to the collinear state by second variation. In r²SCAN the spin moments within atomic spheres are Cu −0.58, Co 2.37, O1 0.08, O2 −0.10, O3 −0.03 μB. This calculation leaves out the U, so its moments and gap differ from the ground state's. The net spin moment gives μ₀M = 0.14 T. The magnetic atoms are taken to be those of Cu and Co.", "The spins come out lying in the plane at right angles to [0.07 0.07 1]. Along [0.07 0.07 1] they cost 0.071 meV per magnetic atom more, so K = −0.152 MJ/m³, to within about 0.033 from the k-points and their smearing. The order has less symmetry than the crystal, and these directions are for one of its domains.", "Orbital moments within atomic spheres, in second variation, with the spins along [0.07 0.07 1] and then along [1 −1 0], and positive where parallel to the atom's spin: Cu 0.042 and 0.053; Co 0.174 and 0.160; O1 0.000 and 0.003; O3 −0.002 and −0.001 μB.", "The remaining notes are on the crystal's structure and ground state.", "The ground state's Fermi level lies about 1.2 eV below a gap of about 0.4 eV, with 1 hole between them for every 16 atoms.", "The crystal comes out as a metal with its U, which suits insulators: a U favours moments, and an order of charges or orbitals that would open a gap can be missed."]}, "run_times": {"this_property": ["r²SCAN single point with force-theorem magnetic anisotropy, 2 runs (16 atoms, 300 k-points, spin-polarised): 64 s and 3.1 min (2,400-point k-mesh for the non-self-consistent bands) on 16 vCPUs (AMD EPYC).", "pymatgen, Ewald sums of magnetic dipoles: 1 s on 4 vCPUs (AMD EPYC).", "Together these used 66 vCPU-minutes."]}}